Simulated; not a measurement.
{"formula": "ScTiO", "space_group": "P4/nmm", "property": "plasma frequency and Fermi velocity", "method": {"name": "r²SCAN", "program": "The DFT code and BoltzTraP2 26.3.1", "known_error": "In our tests on 28 metals, its plasma frequencies missed the measured ones by 13% in the median and were mostly too high, most of all in the magnets Fe and FeSn, at 1.7 and 2.6 times the measured."}, "notes": ["BoltzTraP2 interpolated the bands from 1500 irreducible k-points. The sums over the Fermi surface are at 300 K, without spin–orbit coupling, averaged over magnetic domains. The plasma frequency is Drude's, unscreened. All electrons are taken to have one mean free path λ, which isn't calculated. Correlations that make electrons heavier are left out.", "These are the figures of the magnetic order that is given, and can change much with that order.", "The remaining notes are on the crystal's structure and ground state.", "Without a U, r²SCAN can turn an insulating oxide or halide with moments into a metal.", "r²SCAN can give a metal moments that are too large, or that the real one lacks, and can choose the wrong order."], "caution": "The crystal's structure or ground state is in some doubt; see the notes after the results.", "values": {"plasma_frequency_eV": 2.21, "rms_fermi_velocity_1e5_m_per_s": 1.99, "resistivity_times_mean_free_path_1e-16_ohm_m2": 23.1, "lowest_plasma_frequency_eV": 1.74, "highest_plasma_frequency_eV": 2.93, "resistivity_times_mean_free_path_along_best_axis_1e-16_ohm_m2": 14.5, "resistivity_times_mean_free_path_along_worst_axis_1e-16_ohm_m2": 33.0}, "structure": {"origin_choice": 2, "cell": {"a": 3.191, "c": 7.862}, "sites": [["Sc", "2c", 0.25, 0.25, 0.1511], ["Ti", "2c", 0.25, 0.25, 0.5936], ["O", "2c", 0.25, 0.25, 0.872]], "relaxed_in": "r²SCAN", "starting_structure": "a calculated one from the Alexandria database"}, "ground_state": {"method": "r²SCAN", "program": "dft", "energy_above_hull_meV_per_atom": 29, "magnetic_order": "antiferromagnetic"}, "notes_on_the_results": {"notes": ["The plasma frequency is 1.74 eV in the ab plane and 2.93 along c, with a root mean square of 2.21.", "The resistivity times λ is 33.0 × 10⁻¹⁶ Ω m² in the ab plane and 14.5 along c, with a harmonic mean of 23.1.", "The remaining notes are on the crystal's structure and ground state.", "In its magnetic order, a distortion strains the crystal by up to 1.0%, which is averaged out in the structure that is given."]}, "run_times": {"this_property": ["r²SCAN single point with band energies, 8 runs (12 atoms, 560 k-points, spin-polarised): from 14 s (bands at 90 k-points) to 34 s (bands at 750 k-points) on 16 vCPUs (AMD EPYC), summing to 3.3 min.", "BoltzTraP2, band interpolation and Boltzmann transport, 4 runs (12 atoms): from 4 s (12 bands, 90 irreducible k-points) to 14 s (14 bands, 1,500 irreducible k-points) on 4 vCPUs (AMD EPYC), summing to 28 s.", "Together these used 54 vCPU-minutes."]}}